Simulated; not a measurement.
{"material": "amorphous SiO₂/largely crystalline HfO₂ with an oxide layer of 75% Ti and 25% Be", "family": "dipole layers between amorphous silica and largely crystalline hafnia", "design": {"dopant": "Ti", "codopant": "Be", "share": 25}, "added_cations_1e14_per_cm2": {"Be": 1.81, "Ti": 5.44}, "method": "Learned potentials made this structure. NEP89 quenched the two films, and PET-MAD relaxed them, and then, with every mass set to 25 u, melted the middle of the stack at 5000 K, held it at 3200 K for 4.5 ps, cooled it to 1400 K in 9 ps and then to 100 K, and relaxed it. r²SCAN at 500 eV (PAW, Γ point, dipole correction) then relaxed it for up to 12 steps, towards 0.12 eV/Å. Atoms tagged 0 stayed where the potentials put them, and those tagged 2 moved as one body. The undoped stacks' and crystalline oxides' values were calculated beforehand in the DFT code, with the same PAW files. A threshold shift is the vacuum step of a blank, which is the same stack with a layer of HfO₂, less this stack's.", "check_against_measurements": "This method missed its check: for six elements, differences between mean shifts were 0.32 V off, where 0.25 was allowed and predicting no change gives 0.44. That supports a large change's direction, and not its size. The other quantities are unchecked. No measured shift was compared for Be. Measured with Ti alone, in other stacks: about +0.25 V for 1 nm of its oxide (Maeng et al., Applied Physics Letters 96, 082905, 2010).", "limits": "There is no silicon channel, gate metal or fixed charge, and the layer was put at the interface by hand. The potentials have no explicit long-range electrostatics. PET-MAD's energies favour large dipoles more than r²SCAN's do, so it probably exaggerates differences between layers. The slab's free faces can set its gap. The melt's height is fixed by an assumed volume for each oxide, which the added thickness mostly repeats.", "note": "This is one small glass. Its step scatters from glass to glass by 0.6 to 1.2 V, depending on the layer, so only the mean of many is a prediction. A state's shares are as the DFT code divides it among the atoms, and another division would give other shares.", "zero_of_the_shifts": "The blank only adds HfO₂ to HfO₂, which should shift nothing, yet its vacuum step lies 0.26 ± 0.05 V from that of the stack with no layer, for an unknown cause. So the zero of these shifts is unsure by about that much, and those from the blank were mostly more negative than the measured ones. This layer's mean shift is negative from the blank and positive from the stack with no layer, so the calculation doesn't show which way it moves a threshold.", "threshold_shift_of_all_cells_V": {"mean": -0.066, "standard_error": 0.066, "cells": 126, "mean_from_the_stack_with_no_layer": 0.199}, "r2SCAN": {"vacuum_step_hafnia_less_silica_eV": -1.061, "slab_gap_eV": 2.954, "highest_filled_state_shares": {"O": 0.94, "Si": 0.0, "Hf": 0.06, "Ti": 0.0, "Be": 0.0}, "lowest_empty_state_shares": {"O": 0.2, "Si": 0.0, "Hf": 0.03, "Ti": 0.77, "Be": 0.0}, "threshold_shift_V": -0.432, "largest_force_left_eV_per_angstrom": 0.076, "dopants": {"Be": {"effective_coordination_number": 2.95, "oxygen_bond_angstrom": 1.534, "share_of_its_oxygens_on_Si": 0.17, "share_of_its_oxygens_on_Hf": 0.83}, "Ti": {"effective_coordination_number": 4.54, "oxygen_bond_angstrom": 1.886, "share_of_its_oxygens_on_Si": 0.13, "share_of_its_oxygens_on_Hf": 0.7}}, "Si_O_Si_bridges": 46, "oxygens_on_one_Si": 4, "O_O_bonds": 0}, "HSE06_on_that_structure": {"vacuum_step_hafnia_less_silica_eV": -1.126, "slab_gap_eV": 4.16}, "structure_from_the_learned_potentials": {"cell_angstrom": [10.5, 10.5, 29.0], "elements": "O Si Si O O Si Si O O Si O O Si O O O O O Si O O O O O O O O O Si O O Si O O O Si Si O O O Si O O O Si O O Si O O Si Si Si O Si O O O O Si O O Si Si Si O Si Si O O O O Hf Hf O Hf Hf O O O Hf Hf O O O O O O O O O O Hf O O O Hf Hf Hf O O O O O O Hf O Hf O O O O O O O O O Hf Hf Hf O O O Hf O O O Hf O O Hf Hf Hf O O Hf O O Hf O O Hf O Hf Ti Ti O O O O Be O O O O Be O Ti Ti O O O O O Ti Ti", "tags": "1000101111101001001100001010101011101111000010000101110001101010001001101211121122121222121222211212211122211212112222212111111212112122221111221111111111111111111111", "positions_angstrom": [[10.208, 10.412, 10.383], [2.773, 7.508, 6.295], [5.548, 6.995, 7.099], [3.584, 1.217, 8.04], [2.516, 2.262, 10.146], [3.217, 6.475, 8.806], [10.297, 4.858, 10.789], [2.581, 4.268, 12.067], [3.778, 0.008, 10.583], [4.429, 10.144, 12.021], [8.31, 2.518, 9.415], [2.497, 7.604, 7.895], [1.909, 2.891, 11.512], [8.548, 8.969, 6.137], [0.393, 4.509, 6.874], [10.415, 8.504, 12.272], [6.854, 7.806, 7.611], [10.115, 5.268, 9.237], [3.72, 1.347, 9.643], [4.678, 8.57, 12.129], [9.142, 8.653, 8.708], [6.147, 5.694, 6.338], [2.276, 0.732, 5.908], [8.913, 0.657, 7.675], [0.494, 3.412, 10.962], [10.33, 0.14, 5.53], [10.225, 0.48, 13.175], [8.212, 4.478, 7.581], [9.864, 9.964, 11.956], [4.796, 1.503, 5.758], [8.87, 4.47, 11.42], [2.027, 4.667, 6.828], [2.898, 6.563, 10.4], [8.244, 9.83, 12.123], [5.109, 2.099, 9.995], [0.05, 9.358, 9.128], [5.427, 3.657, 9.745], [3.871, 0.128, 13.468], [5.894, 0.377, 12.271], [2.264, 7.757, 12.559], [6.69, 4.342, 7.038], [7.545, 0.778, 5.414], [4.416, 7.71, 6.143], [2.776, 3.269, 6.418], [7.331, 0.49, 11.522], [5.593, 3.934, 8.181], [2.401, 5.958, 5.86], [9.656, 5.201, 7.69], [9.346, 6.672, 7.079], [7.892, 1.972, 11.855], [8.824, 0.057, 6.142], [3.512, 5.374, 11.393], [1.027, 7.622, 11.494], [0.972, 8.268, 9.975], [1.202, 10.078, 6.235], [2.55, 5.073, 8.316], [4.798, 6.534, 8.46], [0.489, 6.09, 11.532], [4.27, 4.583, 10.252], [6.364, 1.635, 6.171], [6.632, 4.046, 10.691], [6.475, 1.238, 7.753], [8.002, 3.242, 10.867], [3.366, 1.736, 6.525], [7.773, 1.135, 8.737], [0.888, 9.844, 7.826], [3.799, 7.547, 13.065], [8.456, 7.984, 7.403], [6.737, 3.186, 5.926], [4.32, 6.079, 12.573], [7.253, 0.19, 9.933], [1.851, 8.677, 5.642], [4.677, 3.37, 19.539], [4.524, 2.204, 23.16], [7.768, 9.351, 17.752], [6.424, 0.411, 18.199], [1.01, 8.433, 19.486], [2.773, 1.056, 23.584], [6.214, 2.054, 19.451], [2.97, 0.569, 15.847], [2.771, 10.122, 22.057], [6.276, 10.12, 22.055], [7.504, 1.088, 14.42], [4.524, 3.457, 21.578], [9.7, 2.12, 19.69], [6.276, 8.747, 23.525], [9.774, 8.746, 23.536], [8.035, 8.709, 21.574], [6.896, 4.245, 14.892], [2.772, 6.308, 23.586], [6.232, 7.353, 19.612], [4.524, 0.733, 21.769], [9.771, 4.866, 22.061], [8.023, 5.985, 21.765], [6.275, 1.055, 23.583], [3.455, 2.108, 18.566], [8.028, 8.368, 19.536], [4.523, 7.455, 23.157], [2.735, 5.789, 18.311], [1.016, 8.709, 21.574], [8.026, 3.459, 21.576], [6.282, 4.66, 19.845], [2.707, 7.333, 19.771], [5.788, 1.438, 16.518], [1.023, 0.736, 21.768], [2.77, 4.868, 22.063], [4.522, 5.982, 21.77], [8.084, 3.156, 19.335], [7.225, 4.196, 17.402], [6.275, 3.497, 23.531], [6.342, 9.84, 19.943], [8.026, 0.736, 21.765], [9.694, 9.866, 19.822], [4.338, 6.971, 17.98], [1.022, 3.458, 21.581], [2.769, 8.748, 23.525], [6.273, 6.307, 23.584], [8.026, 2.203, 23.159], [6.273, 4.869, 22.06], [6.163, 5.981, 18.102], [4.525, 8.707, 21.574], [3.03, 4.612, 19.87], [4.577, 9.853, 17.958], [5.661, 0.501, 14.653], [6.232, 6.956, 16.269], [8.166, 6.808, 17.983], [8.701, 6.615, 15.442], [8.025, 7.455, 23.156], [9.727, 4.485, 17.242], [9.769, 3.495, 23.535], [9.945, 0.772, 18.302], [2.718, 0.313, 17.798], [1.02, 7.456, 23.158], [1.158, 1.806, 17.894], [9.77, 6.303, 23.586], [9.774, 10.117, 22.059], [9.773, 1.052, 23.586], [1.021, 5.983, 21.77], [4.434, 8.468, 19.484], [0.993, 9.706, 17.892], [4.658, 4.445, 17.613], [5.651, 3.408, 16.091], [2.773, 3.498, 23.536], [1.023, 2.202, 23.163], [9.198, 0.518, 14.708], [8.448, 4.815, 15.727], [0.936, 6.731, 18.077], [1.818, 2.982, 15.132], [9.406, 4.771, 19.83], [2.757, 9.874, 19.839], [5.28, 7.895, 15.446], [8.102, 1.523, 17.921], [4.574, 2.465, 14.566], [2.057, 1.83, 12.691], [9.78, 7.358, 19.827], [2.13, 2.927, 18.221], [1.81, 4.191, 17.44], [9.782, 5.908, 18.497], [2.862, 1.715, 14.379], [4.041, 7.688, 14.628], [10.019, 1.444, 16.092], [9.751, 3.868, 14.89], [8.93, 9.345, 15.321], [6.184, 9.191, 15.325], [0.385, 3.216, 16.178], [7.841, 8.084, 16.13]]}, "structure_after_r2SCAN": {"cell_angstrom": [10.5, 10.5, 29.0], "elements": "O Si Si O O Si Si O O Si O O Si O O O O O Si O O O O O O O O O Si O O Si O O O Si Si O O O Si O O O Si O O Si O O Si Si Si O Si O O O O Si O O Si Si Si O Si Si O O O O Hf Hf O Hf Hf O O O Hf Hf O O O O O O O O O O Hf O O O Hf Hf Hf O O O O O O Hf O Hf O O O O O O O O O Hf Hf Hf O O O Hf O O O Hf O O Hf Hf Hf O O Hf O O Hf O O Hf O Hf Ti Ti O O O O Be O O O O Be O Ti Ti O O O O O Ti Ti", "tags": "1000101111101001001100001010101011101111000010000101110001101010001001101211121122121222121222211212211122211212112222212111111212112122221111221111111111111111111111", "positions_angstrom": [[10.181, 10.413, 10.379], [2.773, 7.508, 6.295], [5.548, 6.995, 7.099], [3.584, 1.217, 8.04], [2.522, 2.315, 10.082], [3.217, 6.475, 8.806], [10.266, 4.862, 10.781], [2.525, 4.25, 12.034], [3.725, 0.021, 10.545], [4.341, 10.169, 12.0], [8.324, 2.511, 9.411], [2.497, 7.604, 7.895], [1.85, 2.897, 11.428], [8.548, 8.969, 6.137], [0.393, 4.509, 6.874], [10.27, 8.485, 12.237], [6.854, 7.806, 7.611], [10.115, 5.268, 9.237], [3.718, 1.37, 9.63], [4.581, 8.595, 12.124], [9.142, 8.653, 8.708], [6.147, 5.694, 6.338], [2.276, 0.732, 5.908], [8.913, 0.657, 7.675], [0.452, 3.411, 10.86], [10.33, 0.14, 5.53], [10.156, 0.493, 13.159], [8.212, 4.478, 7.581], [9.791, 9.977, 11.948], [4.796, 1.503, 5.758], [8.863, 4.458, 11.444], [2.027, 4.667, 6.828], [2.89, 6.562, 10.393], [8.169, 9.861, 12.127], [5.106, 2.116, 10.006], [0.05, 9.358, 9.128], [5.422, 3.675, 9.746], [3.762, 0.215, 13.409], [5.809, 0.401, 12.22], [2.152, 7.833, 12.52], [6.69, 4.342, 7.038], [7.545, 0.778, 5.414], [4.416, 7.71, 6.143], [2.776, 3.269, 6.418], [7.258, 0.505, 11.501], [5.593, 3.934, 8.181], [2.401, 5.958, 5.86], [9.656, 5.201, 7.69], [9.346, 6.672, 7.079], [7.824, 1.983, 11.83], [8.824, 0.057, 6.142], [3.464, 5.379, 11.401], [0.92, 7.636, 11.488], [0.944, 8.26, 9.971], [1.202, 10.078, 6.235], [2.55, 5.073, 8.316], [4.798, 6.534, 8.46], [0.453, 6.087, 11.537], [4.29, 4.604, 10.3], [6.364, 1.635, 6.171], [6.656, 4.082, 10.638], [6.475, 1.238, 7.753], [7.997, 3.247, 10.849], [3.366, 1.736, 6.525], [7.773, 1.135, 8.737], [0.888, 9.844, 7.826], [3.663, 7.601, 13.05], [8.456, 7.984, 7.403], [6.737, 3.186, 5.926], [4.174, 6.108, 12.632], [7.23, 0.188, 9.917], [1.851, 8.677, 5.642], [4.36, 3.615, 19.418], [4.181, 2.461, 23.031], [7.441, 9.568, 17.643], [6.121, 0.648, 18.089], [0.685, 8.662, 19.364], [2.43, 1.312, 23.455], [5.889, 2.295, 19.323], [2.656, 0.721, 15.748], [2.428, 10.378, 21.928], [5.933, 10.377, 21.926], [7.362, 1.223, 14.333], [4.18, 3.714, 21.449], [9.386, 2.374, 19.598], [5.933, 9.004, 23.396], [9.431, 9.003, 23.407], [7.691, 8.966, 21.444], [6.63, 4.393, 14.761], [2.428, 6.565, 23.456], [5.918, 7.588, 19.487], [4.181, 0.989, 21.64], [9.428, 5.123, 21.932], [7.68, 6.242, 21.636], [5.931, 1.312, 23.454], [3.174, 2.361, 18.39], [7.717, 8.598, 19.425], [4.18, 7.711, 23.028], [2.432, 6.038, 18.16], [0.672, 8.965, 21.444], [7.683, 3.716, 21.447], [5.952, 4.903, 19.719], [2.395, 7.579, 19.628], [5.548, 1.678, 16.392], [0.679, 0.992, 21.639], [2.427, 5.124, 21.934], [4.179, 6.239, 21.641], [7.766, 3.385, 19.218], [6.91, 4.416, 17.273], [5.932, 3.753, 23.402], [6.012, 10.077, 19.822], [7.682, 0.992, 21.636], [9.357, 10.104, 19.704], [4.039, 7.226, 17.842], [0.679, 3.714, 21.452], [2.426, 9.004, 23.396], [5.93, 6.564, 23.455], [7.682, 2.459, 23.03], [5.93, 5.125, 21.931], [5.853, 6.212, 17.986], [4.181, 8.964, 21.444], [2.687, 4.851, 19.714], [4.27, 10.107, 17.844], [5.499, 0.707, 14.552], [5.976, 7.148, 16.16], [7.868, 7.042, 17.868], [8.433, 6.774, 15.358], [7.682, 7.711, 23.027], [9.412, 4.65, 17.149], [9.426, 3.751, 23.406], [9.64, 1.03, 18.213], [2.403, 0.552, 17.708], [0.677, 7.712, 23.029], [0.859, 2.076, 17.794], [9.427, 6.56, 23.456], [9.43, 10.373, 21.93], [9.43, 1.308, 23.457], [0.678, 6.24, 21.64], [4.129, 8.71, 19.357], [0.672, 9.957, 17.79], [4.353, 4.692, 17.493], [5.341, 3.638, 15.963], [2.43, 3.754, 23.407], [0.679, 2.458, 23.034], [9.035, 0.632, 14.637], [8.173, 4.979, 15.607], [0.618, 6.958, 17.951], [1.54, 3.11, 14.968], [9.06, 5.02, 19.71], [2.435, 10.122, 19.712], [5.047, 8.117, 15.391], [7.804, 1.753, 17.82], [4.317, 2.62, 14.446], [1.896, 1.798, 12.569], [9.468, 7.583, 19.704], [1.858, 3.184, 18.065], [1.536, 4.428, 17.246], [9.473, 6.128, 18.368], [2.62, 1.832, 14.287], [3.822, 7.806, 14.608], [9.754, 1.642, 16.004], [9.498, 4.058, 14.776], [8.745, 9.487, 15.3], [5.956, 9.395, 15.243], [0.139, 3.409, 16.061], [7.589, 8.26, 16.055]]}, "run_times": ["melt and quench of 2 cells with the learned potential PET-MAD, 64 runs (166 atoms): 2,324 to 5,666 s each on 4 vCPUs (AMD EPYC, Intel Xeon).", "r²SCAN relaxation, 128 runs (166 atoms): 115 to 806 s each on 16 vCPUs (AMD EPYC, Intel Xeon).", "HSE06 single point, 4 runs (166 atoms): 637 to 804 s each on 16 vCPUs (AMD EPYC, Intel Xeon)."]}